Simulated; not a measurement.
{"formula": "C4H5BrN2S", "space_group": "Pca2_1", "property": "band gap", "method": {"name": "HSE06, without phonons or spin–orbit coupling, but for the values that name the coupling", "program": "dft", "known_error": ""}, "notes": ["HSE06's band edges were sought on its k-mesh, at points where the ground state's bands lie at or near their edges, and where its own levels pointed to a narrower gap. So a place that symmetry doesn't fix is usually taken from those bands, and is only rough.", "Coordinates of k are in the reciprocal axes of the conventional cell."], "structure": {"cell": {"a": 13.971, "b": 4.582, "c": 10.317}, "sites": [["C", "4a", 0.0767, 0.0852, 0], ["C", "4a", 0.081, 0.8771, 0.9033], ["C", "4a", 0.1711, 0.7977, 0.8625], ["C", "4a", 0.2475, 0.1107, 0.0174], ["H", "4a", 0.0101, 0.1691, 0.039], ["H", "4a", 0.0172, 0.7838, 0.8612], ["H", "4a", 0.1486, 0.3505, 0.1241], ["H", "4a", 0.1844, 0.6415, 0.7852], ["H", "4a", 0.1845, 0.8421, 0.3838], ["N", "4a", 0.1567, 0.1985, 0.0495], ["N", "4a", 0.2492, 0.9103, 0.9188], ["S", "4a", 0.1548, 0.232, 0.5906], ["Br", "4a", 0.0783, 0.6493, 0.255]], "relaxed_in": "r²SCAN+rVV10", "starting_structure": "a measured one from the Crystallography Open Database"}, "values": {"band_gap_eV": 3.14, "gap_type": "indirect", "valence_top_at": "Γ", "conduction_bottom_at": "near k = (0, 0.33, 0)", "least_direct_gap_eV": 3.19, "least_direct_gap_at": "zone-boundary point k = (0, 0.5, 0)", "band_gap_with_spin_orbit_eV": 3.08}, "ground_state": {"method": "r²SCAN+rVV10", "program": "dft", "energy_above_hull_meV_per_atom": 215, "band_gap_eV": 2.35, "magnetic_order": "none"}, "notes_on_the_results": {"notes": ["The gap with spin–orbit coupling is HSE06's, less the 0.06 eV that the coupling takes from the gap in r²SCAN on this structure."]}, "run_times": {"this_property": ["HSE06 single point with band energies (52 atoms, 20 k-points, bands at 8 k-points): 43 s on 32 vCPUs (Intel Xeon).", "r²SCAN single point (52 atoms, 16 k-points): 19 s on 4 vCPUs (Intel Xeon).", "r²SCAN single point (52 atoms, 60 k-points): 30 s on 16 vCPUs (Intel Xeon).", "r²SCAN single point with band energies, 3 runs (52 atoms, 16 k-points): from 8 s (bands at 11 k-points) to 22 s (bands at 46 k-points) on 16 vCPUs (AMD EPYC), summing to 39 s.", "r²SCAN+SOC single point with band energies (52 atoms, 16 k-points, with a search for the band edges over many further k-points): 95 s on 16 vCPUs (AMD EPYC).", "Together these used 68 vCPU-minutes.", "Of these, the runs added for a study of the band edges with spin–orbit coupling (methods run: r²SCAN, r²SCAN+SOC) used 45 vCPU-minutes.", "A calculation may also rest on runs that weren't added for it."]}}